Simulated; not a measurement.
{"formula": "MgMnNi2C", "space_group": "P4/mmm", "property": "magnetocrystalline anisotropy and orbital moments", "method": {"name": "r²SCAN with spin–orbit coupling, in the projected form, by second variation, summed by tetrahedra", "program": "dft", "known_error": "On 20 ferromagnetic metals in our tests, given their measured structures and orders, it had the measured easy direction for 16 and the anisotropy constant within a factor of two for 10, but another order can reverse its sign. r²SCAN has no unique form for spins that can tilt. On 60 random magnets with small cells, in the DFT code but with smearing, older PAW data and coarser k-meshes, the spin–orbit part in its multicollinear form, which we trust less, differed from the projected form's by a median of 21%, and had the other sign for 6. In the projected form, second variation came within 10% of self-consistent runs for 56 of the 58 of those that had both."}, "notes": ["The anisotropy is for 0 K, and includes the dipolar energy. We haven't tested the orbital moments against measurements.", "The remaining notes are on the crystal's structure and ground state.", "r²SCAN can give a metal moments that are too large, or that the real one lacks, and can choose the wrong order."], "structure": {"cell": {"a": 3.862, "c": 3.829}, "sites": [["Mg", "1a", 0, 0, 0], ["Mn", "1c", 0.5, 0.5, 0], ["Ni", "2e", 0, 0.5, 0.5], ["C", "1d", 0.5, 0.5, 0.5]], "relaxed_in": "r²SCAN", "starting_structure": "a calculated one from the Alexandria database"}, "values": {"anisotropy_constant_MJ_per_m3": -1.21, "anisotropy_energy_meV_per_magnetic_atom": -0.43, "easy_plane_at_right_angles_to": "c", "direction_is_clear_of_the_k_point_error": true, "orbital_moments_μB": {"spins along c": {"Mn": 0.011}, "spins along a": {"Mn": 0.014}}}, "ground_state": {"method": "r²SCAN", "program": "dft", "energy_above_hull_meV_per_atom": 80, "magnetic_order": "antiferromagnetic"}, "notes_on_the_results": {"notes": ["In the calculated order, spins are parallel out to 3.83 Å, and opposed in all of the Mn–Mn pairs at 3.86 Å and in all at 5.44 Å. The real crystal's pattern can be another.", "Spin–orbit coupling is added to the collinear state by second variation. In r²SCAN the spin moments within atomic spheres are Mn ±2.62, C ±0.10 μB.", "The spins lie in the plane at right angles to c. Along c they cost 0.43 meV per magnetic atom more, so K = −1.21 MJ/m³, to within about 0.01 from the k-points and how they are summed.", "In meV per magnetic atom, the energy along a less that along c is made of −0.45 from spin–orbit coupling in second variation with smearing, +0.00 from removing the smearing and +0.02 from the dipolar fields between the atoms (without a sample's shape). Half the change in each element's spin–orbit energy is Mg +0.00, Mn −0.51, Ni +0.06, C +0.00. That splits what two elements cause together equally between them, and would add up to the first part if second order were exact.", "Orbital moments are means over a site's atoms, projected on orthogonalised (Löwdin) atomic orbitals, in second variation, and positive where parallel to the atom's spin.", "The dipolar part is summed over the spin density of the run without spin–orbit coupling. It leaves out each atom's field on itself, taking an atom to be all the points that lie nearest to it. With touching spheres as the atoms, it would be +0.00 meV per magnetic atom, in place of +0.02.", "In its projected form, r²SCAN sees the spin density only along the direction that is being tested, so a tilt of the spins away from that direction has no exchange field.", "The finest k-mesh has 3,456 points. The directions' energies are summed on it by tetrahedra, which have no smearing but converge more slowly with the k-mesh. The density, the spin and orbital moments and the elements' shares have a Gaussian smearing of 0.1 eV. The PAW data and the cutoff, of 528 eV, are the defaults of the DFT code."]}, "run_times": {"this_property": ["r²SCAN single point (10 atoms, 432 k-points, spin-polarised): 38 s on 4 vCPUs (Intel Xeon).", "NumPy and SciPy, dipolar sum over the spin density: 8 s on 4 vCPUs (Intel Xeon).", "r²SCAN single point with force-theorem magnetic anisotropy, continued from the converged state (10 atoms, 432 k-points, 3,456-point k-mesh for the non-self-consistent bands, spin-polarised): 6.1 min on 4 vCPUs (Intel Xeon).", "Together these used 27 vCPU-minutes."]}}